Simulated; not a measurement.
{"formula": "Na3Li2AtO6", "space_group": "C2/m", "property": "spin–orbit splittings at the band edges", "method": {"name": "r²SCAN with spin–orbit coupling", "program": "dft", "known_error": "In our tests on 11 semiconductors with no atom heavier than tellurium, r²SCAN's split-off energies were typically 5% under the measured ones (in Carrier and Wei, arXiv:cond-mat/0403409), while its gaps are usually too narrow, and its spin splittings have had only one test against measurement (Sakano et al., arXiv:1205.3005)."}, "notes": ["The bands, and so the gap, were made self-consistent with spin–orbit coupling, with no atom moved.", "The crystal has an inversion, which with time reversal keeps every level twofold, so no band's spins are split.", "Coordinates of k are in the reciprocal axes of the conventional cell.", "The remaining notes are on the crystal's structure and ground state.", "Nearly all the compounds of At from which the hull is built are copies of like elements' compounds, so a missing competing phase is likelier than usual.", "Spin–orbit coupling, left out unless a result names it, is strong in At. In our r²SCAN tests it raised four astatides' formation energies by 0.2 eV per At atom, lowered KAtF₄'s by as much, and narrowed the astatides' gaps by up to 0.9 eV.", "The gap in r²SCAN is typically 20 to 30% too narrow, by our tests."], "structure": {"cell": {"a": 5.415, "b": 9.341, "c": 5.633, "beta": 108.7}, "sites": [["Na", "2a", 0, 0, 0], ["Na", "4g", 0, 0.3213, 0], ["Li", "4h", 0, 0.1657, 0.5], ["At", "2d", 0, 0.5, 0.5], ["O", "4i", 0.2656, 0, 0.711], ["O", "8j", 0.2236, 0.3464, 0.7123]], "relaxed_in": "r²SCAN", "starting_structure": "a guess, made by putting other elements into another crystal's structure, with its cell estimated from like compounds, by learned potentials and a fit to DFT's volumes"}, "values": {"r²SCAN_gap_without_the_coupling_eV": 1.76, "r²SCAN_gap_with_the_coupling_eV": 1.8, "valence_top_at": "near k = (0.33, 1, −0.22)", "conduction_bottom_at": "Γ", "valence_spin_splitting_meV": 0, "valence_spin_splitting_coefficient_α_eV_Å": 0, "conduction_spin_splitting_meV": 0, "conduction_spin_splitting_coefficient_α_eV_Å": 0}, "ground_state": {"method": "r²SCAN", "program": "dft", "energy_above_hull_meV_per_atom": 3, "magnetic_order": "none"}, "notes_on_the_results": {"notes": ["Without the coupling, neither edge is a threefold level that lies clear of the other bands, so no split-off energy is given."]}, "run_times": {"this_property": ["r²SCAN+SOC single point with band energies (12 atoms, 84 k-points, with a search for the band edges over many further k-points): 63 s on 16 vCPUs (AMD EPYC)."]}}